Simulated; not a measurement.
{"formula": "Ag2AuAsSe4", "space_group": "I-4", "property": "orbital make-up of the electronic states", "method": {"name": "r²SCAN+rVV10, with Löwdin's projections of the states", "program": "our DFT code", "known_error": "In our tests on 61 crystals, our DFT code and VASP agreed within 0.05 eV on a centre and 1 point on a share nine times in ten, but another choice of orbitals often changes a share by 10 to 60% of itself, and typically moves a centre by 0.1 eV, or by 0.3 for an early metal's d and 0.7 for a metal's p."}, "notes": ["Our DFT code projects the states on free atoms' orbitals, made orthogonal by Löwdin's method, and our own script averages over energy, so counts and shares are approximate.", "A shell's centre is the mean energy of the middle 80% of its filled states, over all its element's atoms, and its marks are the means around their 10% and 90% points. Its count includes its share of the bonds, so a formally empty shell has one too.", "Energies are from the Fermi level, and states are counted down to −12 eV, or −17 for As 4s, As 4p and Se 4p. A shell may have gaps between its marks, so its centre is a mean and needn't be a level. Weight in a distant band can pull a mark far out, and the centre too.", "Densities of states are of both spins, and are converged to about 5%, except beside narrow peaks and in dips. Those at the Fermi level are averaged over about 0.1 eV, so beside a steep edge they take in its tail.", "The rest of the states lies in shells that aren't named, such as most elements' outer s, or in no orbital, as between the atoms. Most metals' empty p shells aren't projected on, so their neighbours' counts and shares take in part of that weight.", "These states are calculated without spin–orbit coupling, which would split Au 5d and Se 4p.", "The remaining notes are on the crystal's structure and ground state.", "r²SCAN+rVV10 puts Cu's and Ag's filled d levels too high, so such a compound's gap is typically 0.6 to 1.1 eV too narrow, and can close."], "structure": {"cell": {"a": 5.964, "c": 11.465}, "sites": [["Ag", "2a", 0, 0, 0], ["Ag", "2c", 0, 0.5, 0.25], ["Au", "2b", 0, 0, 0.5], ["As", "2d", 0, 0.5, 0.75], ["Se", "8g", 0.2276, 0.2656, 0.6298]], "relaxed_in": "r²SCAN+rVV10", "starting_structure": "a calculated one from the Alexandria database"}, "values": {"filled_shells": {"Ag 4d": {"electrons_per_atom": 9.8, "centre_eV": -3.82, "lower_mark_eV": -4.9, "upper_mark_eV": -2.2}, "Au 5d": {"electrons_per_atom": 9.6, "centre_eV": -3.68, "lower_mark_eV": -5.2, "upper_mark_eV": -1.4}, "As 4s": {"electrons_per_atom": 1.6, "centre_eV": -12.74, "lower_mark_eV": -15.6, "upper_mark_eV": -7.6}, "As 4p": {"electrons_per_atom": 2.8, "centre_eV": null, "lower_mark_eV": null, "upper_mark_eV": -2.4}, "Se 4p": {"electrons_per_atom": 4.6, "centre_eV": -3.47, "lower_mark_eV": -6.1, "upper_mark_eV": -0.7}}, "states_at_the_fermi_level_per_eV_per_atom": 0.015, "mean_states_per_eV_per_atom_in_ranges_from_the_fermi_level": {"−1.5 to 0 eV": 0.61, "−0.3 to 0 eV": 0.23, "0 to 0.3 eV": 0.025, "0 to 1.5 eV": 0.17}, "shares_at_the_fermi_level_percent": {"Se 4p": 67, "Au 5d": 15, "Ag 4d": 13, "As 4p": 1, "the rest": 4}, "states_at_the_fermi_level_per_eV_per_atom_of_its_element": {"Ag 4d": 0.008, "Au 5d": 0.018, "As 4s": 0.0, "As 4p": 0.001, "Se 4p": 0.02}}, "ground_state": {"method": "r²SCAN+rVV10", "program": "our DFT code", "energy_above_hull_meV_per_atom": 124, "magnetic_order": "none"}, "notes_on_the_results": {"notes": ["Part of As 4p lies far down, among the s bands, which pull its lower mark down to −13.8 eV, and can pull its centre too, which comes out at −6.14 eV, so neither is given as a value.", "Within 1.5 eV of the Fermi level the density of states, per eV and atom and averaged over about 0.1 eV, is highest (0.90) at −1.35 eV. It stays above half of that from −1.98 to −0.23 eV, which reaches beyond those 1.5 eV. Within 1.5 eV of the Fermi level it is lowest (0.000) at +1.45 eV."]}, "run_times": {"this_property": ["Our DFT code, r²SCAN+rVV10 single point with density of states (8 atoms, 7×7×7 k-mesh, 13×13×13 k-mesh for the density of states): 46 s on 16 vCPUs (AMD EPYC)."]}}